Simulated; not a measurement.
{"property": "core-level binding energies and their shifts (XPS)", "surface": "bare amorphous InGaZnO₄", "species": "AlMe2Cl (chlorodimethylaluminium), after a reaction on the surface. It is split into CH3AlCl (bonded to the surface's O) and CH3 (bonded to the surface's O). Within the adsorbate 1 Al–C bond opened. Within the slab 1 In–O and 1 Ga–O bonds opened and 1 Zn–O bond formed.", "structure_from": "r²SCAN+rVV10 in our DFT code relaxed it, after a search with a learned potential. That search was for the whole adsorbate and met this product on the way, so other products may lie lower, and the barrier to it wasn't calculated. In that functional it lies at -3.76 eV from the clean slab and the free adsorbate.", "series": ["Core levels of the products of the adsorption of the methylaluminium chlorides on bare amorphous InGaZnO₄, changing the number of Cl", "Core levels of the products of the adsorption of compounds of Al on bare amorphous InGaZnO₄, changing the ligands"], "slab": "The slab was cut from a glass that the learned potential PET-MAD-S 1.6 quenched from the melt, and that r²SCAN+rVV10 relaxed to zero stress. Its lower part is held, and carries three split water molecules. That potential placed the water, and annealed the slab, and r²SCAN+rVV10 then chose among several forms. Here its cell has 51 O, 12 Zn, 12 In, 12 Ga, 12 H, Al, 2 C and Cl in all, on 1.16 nm², which makes 0.86 of the added species per nm². This is one patch of 1.2 nm² of one glass, whose sites differ from each other and from other patches'.", "definition": "A binding energy is the energy that takes one electron out of that atom's core shell, with the other electrons relaxed and the nuclei held, as in the main line of an X-ray photoelectron spectrum (XPS). It counts from the clean face's vacuum level, with the substrate's own lines held where they are on the clean face, as spectra are aligned in practice. A measured spectrum counts from the sample's Fermi level, and so lies several eV lower, so it's the distances between the lines here, the substrate's included, that compare with one. A shift is this line less the other, so that a positive one is a higher binding energy. Its initial-state part is the change in the depth of the shell's Kohn–Sham level without a hole, and its final-state part is the rest, which is negative where the hole is better screened. Satellites, multiplets and vibrations are left out.", "method": "Plane-wave PAW DFT in VASP 6.6.1, in r²SCAN, HSE06 and PBEsol, all on that one structure, with a cutoff of 450 eV, real-space projectors, Gaussian smearing of 0.05 eV, the Γ point, and the Coulomb kernel cut off across the vacuum. The PAW files are O, Zn, In_d, Ga_d, H, Al_GW, C and Cl_GW. Each energy is the difference of two self-consistent total energies, with and without the hole (ΔSCF). The hole is spherical and has no spin, and the rest of the core is frozen. The runs have no spin. The electron leaves the slab. Our own classical correction turns the thin slab, with a hole in every cell, into a thick solid with one hole. It treats the hole as a charge in a layered dielectric (after Komsa and Pasquarello, Phys. Rev. Lett. 110, 095505, 2013), whose permittivity is the slab's own answer to a field in r²SCAN. With a hole the bands' fillings are held, with few or no empty bands, so VASP's warnings of too few bands and of their order are expected. The energy is minimised until a step gains under 3 meV, or for at most 16 steps (twice, if those still gain over 30), in PBEsol from the ground state's orbitals, and then in each other functional from the last one's. That aims at the state which grows out of the ground state, though where the hole pulls an empty level down, electrons can drift into it. Charges are Bader's, from critic2, and count the hole's own. They're only a rough guide to a shift, since a hole makes its atom's basin swell, and the border between two atoms of one element moves easily. So a species' gain of Bader electrons overstates what the hole draws from the slab, most of all where its atom is bonded to the surface. A bond here is a distance within about 0.4 Å of the sum of two covalent radii. For H that is 0.3 Å, so a line's fragment may be named without an H that bridges to the surface.", "scale": "The calculation gives only differences, so each functional is made to match one measured line of each element, which no shift depends on: Al 2p3/2 at 72.7 eV from the Fermi level in aluminium (as given by Preobrajenski et al., 2021), with HSE06 made to match r²SCAN on AlCl3 gas instead; C 1s at 290.84 eV in CH4 gas (as given by Wang and Chong, 2025); Cl 2p3/2 at 207.39 eV in HCl gas (as given by Beach, 1985); O 1s at 539.9 eV in H2O gas (as given by Ozaki et al., 2016); In 3d5/2 at 443.9 eV from the Fermi level in indium (as given by the X-Ray Data Booklet), with HSE06 made to match r²SCAN on InMe3 gas instead; Zn 2p3/2 at 1021.8 eV from the Fermi level in zinc (as given by the X-Ray Data Booklet), with HSE06 made to match r²SCAN on ZnMe2 gas instead; Ga 2p3/2 at 1116.4 eV from the Fermi level in gallium (as given by the X-Ray Data Booklet), with HSE06 made to match r²SCAN on GaMe3 gas instead. ", "known_errors": "Our lab check was on OH, water and small molecules on oxides, half of them on TiO₂. r²SCAN missed 14 measured shifts between two lines of one element in one sample by 0.30 eV on average, or 11% of their mean size (HSE06 by 0.31 eV and PBEsol by 0.29 eV), and by 1.1 at most, and had the right sign in 14 of the 14 of 0.2 eV or more. It missed 4 distances between lines of unlike elements by 0.34 eV on average, or 0.16% (HSE06 by 0.26 eV and PBEsol by 0.53 eV), and by 0.5 at most. That met our own marks. It had no case like this one, with such a species on this sort of substrate, so these values' errors may be larger. The scale of Al, In, Zn and Ga is set in a metallic crystal, and carries over to other materials less well. On such scales r²SCAN's binding energies of gases were off from measurements by -0.1 to +0.1 eV for Sn, -1.2 to -0.3 eV for Ti, -1.1 to -0.3 eV for Cr, +0.3 to +0.4 eV for Fe and +0.2 to +0.9 eV for Co (at most 0.3%), and no other element was tested. A distance between such a line and another element's has that error too, and shifts between like compounds should be surer. On the molecules by which we chose the PAW files, r²SCAN's shifts differed on average from those of all-electron PySCF, whose whole core relaxes, by 0.15 eV for Al (6%; 6 molecules; 0.09 eV in the final-state part alone), 0.05 eV for C (1%; 10 molecules; 0.03 eV in the final-state part alone), 0.09 eV for Cl (3%; 7 molecules; 0.03 eV in the final-state part alone), 0.03 eV for O (2%; 8 molecules; 0.05 eV in the final-state part alone), 0.04 eV for In (2%; 3 molecules; 0.08 eV in the final-state part alone), 0.14 eV for Zn (6%; 3 molecules; 0.29 eV in the final-state part alone) and 0.04 eV for Ga (2%; 4 molecules; 0.29 eV in the final-state part alone). In tests on a few insulators and semiconductors, a line moved by 0.03 eV on average and 0.16 at most with the holes twice as far apart, at the same coverage (21 holes, in PBEsol); by 0.03 eV on average and 0.10 at most with a thicker slab (9 holes, in PBEsol); by 0.01 eV on average and 0.08 at most with a finer k-mesh (15 holes, in PBEsol); by 0.03 eV on average and 0.13 at most with a cutoff of 600 eV and exact projectors (9 holes, in r²SCAN). Between our thin slabs of one compound, the distance of the substrate's own lines from each other varies by up to about 0.4 eV (0.7 in SrTiO₃). No shift of a surface species from a free molecule was checked against measurements, and such a one also has the error of the face's vacuum level. The lines are for this coverage, and include the field of the species in the other cells. In three PBEsol tests outside metals, a quarter of the coverage moved a line by 0.14 to 0.37 eV, or 14 to 27% of the species' change to the vacuum level. A line also depends on its structure: bonds 0.02 Å shorter moved one molecule's Hf 4f by 0.22 eV.", "not_calculated": "The lines of 2 further sorts of atom in or beside the species.", "substrate": {"about": "Its own lines are of a hole on one atom near the clean slab's middle, which is only 5 Å under its outermost atoms, moved by their initial-state shifts to the mean of that element's atoms there.", "binding_energy_eV": {"In 3d5/2": {"r²SCAN": 450.38, "HSE06": 450.5, "PBEsol": 450.19}, "Ga 2p3/2": {"r²SCAN": 1123.01, "HSE06": 1123.15, "PBEsol": 1122.76}, "Zn 2p3/2": {"r²SCAN": 1027.16, "HSE06": 1027.3, "PBEsol": 1027.0}, "O 1s": {"r²SCAN": 536.04, "HSE06": 536.05, "PBEsol": 536.09}}, "standard_deviation_of_those_atoms'_levels_in_r²SCAN_eV": {"In": 0.25, "Ga": 0.2, "Zn": 0.23, "O": 0.27}, "electronic_permittivity_in_the_slab's_middle_in_r²SCAN": 4.2, "change_of_the_vacuum_level_from_the_clean_face's_in_r²SCAN_eV": -0.79}, "lines": [{"line": "Al 2p3/2", "atom": "Al1", "which_is": "Al in CH3AlCl, bonded to C and Cl, and to 2 O of the surface", "atoms_like_it_with_itself": 1, "bond_lengths_ang": {"C": [1.93], "Cl": [2.2], "surface O": [1.79, 1.82]}, "height_over_the_clean_face's_outermost_heavy_atom_ang": 0.2, "binding_energy_eV": {"r²SCAN": 79.76, "HSE06": 79.77, "PBEsol": 79.54}, "shifts": [{"from": "free AlMe2Cl's Al bonded to 2 C and Cl", "eV": {"r²SCAN": -0.69, "HSE06": -0.67, "PBEsol": -0.83}, "initial-state_part_in_r²SCAN_eV": 0.53, "final-state_part_in_r²SCAN_eV": -1.22}], "in_r²SCAN": {"bader_charge_without_and_with_the_hole_e": [2.38, 2.63], "species'_gain_of_bader_electrons_with_the_hole": 0.25, "correction_for_the_hole's_images_already_included_eV": 2.89}}, {"line": "C 1s", "atom": "C2", "which_is": "C in CH3, bonded to 3 H, and to O of the surface", "atoms_like_it_with_itself": 1, "bond_lengths_ang": {"H": [1.09, 1.09, 1.09], "surface O": [1.43]}, "height_over_the_clean_face's_outermost_heavy_atom_ang": 1.4, "binding_energy_eV": {"r²SCAN": 292.57, "HSE06": 292.67, "PBEsol": 292.4}, "shifts": [{"from": "free AlMe2Cl's C bonded to 3 H and Al", "eV": {"r²SCAN": 2.67, "HSE06": 2.73, "PBEsol": 2.4}, "initial-state_part_in_r²SCAN_eV": 3.31, "final-state_part_in_r²SCAN_eV": -0.64}], "in_r²SCAN": {"bader_charge_without_and_with_the_hole_e": [0.45, -0.57], "species'_gain_of_bader_electrons_with_the_hole": 0.6, "correction_for_the_hole's_images_already_included_eV": 3.04}}, {"line": "Cl 2p3/2", "atom": "Cl3", "which_is": "Cl in CH3AlCl, bonded to Al", "atoms_like_it_with_itself": 1, "bond_lengths_ang": {"Al": [2.2]}, "height_over_the_clean_face's_outermost_heavy_atom_ang": -0.7, "binding_energy_eV": {"r²SCAN": 204.66, "HSE06": 204.67, "PBEsol": 204.57}, "shifts": [{"from": "free AlMe2Cl's Cl bonded to Al", "eV": {"r²SCAN": -0.69, "HSE06": -0.66, "PBEsol": -0.8}, "initial-state_part_in_r²SCAN_eV": 0.79, "final-state_part_in_r²SCAN_eV": -1.48}], "in_r²SCAN": {"bader_charge_without_and_with_the_hole_e": [-0.81, -0.03], "species'_gain_of_bader_electrons_with_the_hole": 0.14, "correction_for_the_hole's_images_already_included_eV": 2.77}}, {"line": "C 1s", "atom": "C4", "which_is": "C in CH3AlCl, bonded to 3 H and Al", "atoms_like_it_with_itself": 1, "bond_lengths_ang": {"H": [1.09, 1.09, 1.09], "Al": [1.93]}, "height_over_the_clean_face's_outermost_heavy_atom_ang": 1.6, "binding_energy_eV": {"r²SCAN": 289.38, "HSE06": 289.48, "PBEsol": 289.4}, "shifts": [{"from": "free AlMe2Cl's C bonded to 3 H and Al", "eV": {"r²SCAN": -0.53, "HSE06": -0.47, "PBEsol": -0.59}, "initial-state_part_in_r²SCAN_eV": 0.36, "final-state_part_in_r²SCAN_eV": -0.89}], "in_r²SCAN": {"bader_charge_without_and_with_the_hole_e": [-0.72, -1.35], "species'_gain_of_bader_electrons_with_the_hole": 0.09, "correction_for_the_hole's_images_already_included_eV": 3.11}}, {"line": "O 1s", "atom": "O5", "which_is": "surface O bonded to In, and to C and Al of the species", "atoms_like_it_with_itself": 1, "bond_lengths_ang": {"In": [2.16], "species C": [1.43], "species Al": [1.82]}, "height_over_the_clean_face's_outermost_heavy_atom_ang": 0.7, "binding_energy_eV": {"r²SCAN": 538.15, "HSE06": 538.19, "PBEsol": 538.16}, "shifts": [{"from": "the substrate's own line", "eV": {"r²SCAN": 2.11, "HSE06": 2.14, "PBEsol": 2.07}, "initial-state_part_in_r²SCAN_eV": 1.03, "final-state_part_in_r²SCAN_eV": 1.08}], "in_r²SCAN": {"bader_charge_without_and_with_the_hole_e": [-1.34, -0.78], "correction_for_the_hole's_images_already_included_eV": 2.92}}, {"line": "In 3d5/2", "atom": "In6", "which_is": "surface In bonded to 3 O", "atoms_like_it_with_itself": 1, "bond_lengths_ang": {"O": [2.05, 2.16, 2.2]}, "height_over_the_clean_face's_outermost_heavy_atom_ang": -0.9, "binding_energy_eV": {"r²SCAN": 450.95, "HSE06": 451.05, "PBEsol": 450.8}, "shifts": [{"from": "the substrate's own line", "eV": {"r²SCAN": 0.57, "HSE06": 0.55, "PBEsol": 0.6}, "initial-state_part_in_r²SCAN_eV": 0.76, "final-state_part_in_r²SCAN_eV": -0.19}], "in_r²SCAN": {"bader_charge_without_and_with_the_hole_e": [1.26, 1.58], "correction_for_the_hole's_images_already_included_eV": 2.67}}, {"line": "Zn 2p3/2", "atom": "Zn7", "which_is": "surface Zn bonded to 4 O", "atoms_like_it_with_itself": 1, "bond_lengths_ang": {"O": [1.88, 1.95, 2.05, 2.14]}, "height_over_the_clean_face's_outermost_heavy_atom_ang": -1.8, "binding_energy_eV": {"r²SCAN": 1027.31, "HSE06": 1027.43, "PBEsol": 1027.22}, "shifts": [{"from": "the substrate's own line", "eV": {"r²SCAN": 0.15, "HSE06": 0.13, "PBEsol": 0.22}, "initial-state_part_in_r²SCAN_eV": 0.04, "final-state_part_in_r²SCAN_eV": 0.11}], "in_r²SCAN": {"bader_charge_without_and_with_the_hole_e": [1.3, 1.88], "correction_for_the_hole's_images_already_included_eV": 2.58}}, {"line": "Ga 2p3/2", "atom": "Ga8", "which_is": "surface Ga bonded to 3 O", "atoms_like_it_with_itself": 1, "bond_lengths_ang": {"O": [1.87, 1.87, 1.95]}, "height_over_the_clean_face's_outermost_heavy_atom_ang": -1.3, "binding_energy_eV": {"r²SCAN": 1123.43, "HSE06": 1123.57, "PBEsol": 1123.25}, "shifts": [{"from": "the substrate's own line", "eV": {"r²SCAN": 0.42, "HSE06": 0.41, "PBEsol": 0.5}, "initial-state_part_in_r²SCAN_eV": 0.72, "final-state_part_in_r²SCAN_eV": -0.3}], "in_r²SCAN": {"bader_charge_without_and_with_the_hole_e": [1.34, 1.52], "correction_for_the_hole's_images_already_included_eV": 2.62}}], "agreement_of_the_functionals": {"shifts_whose_sign_they_agree_on": 8, "shifts_whose_sign_they_disagree_on": 0, "their_mean_span": "0.13 eV, or 13% of the shifts' mean size"}, "clean_face's_top_atoms'_binding_energies_in_r²SCAN_eV": ["Ga bonded to 4 O, 2.5 Å deep: 1122.68", "Ga bonded to 4 O, 1.2 Å deep: 1123.17", "Zn bonded to 3 O, 3.0 Å deep: 1027.48", "Zn bonded to 3 O, 1.9 Å deep: 1028.13", "O bonded to Ga and In, 0.0 Å deep: 535.19", "In bonded to 4 O, 1.1 Å deep: 450.23", "O bonded to 2 Ga and Zn, 3.1 Å deep: 536.43", "O bonded to Zn and 2 Ga, 0.9 Å deep: 537.14", "O bonded to Ga, Zn and In, 2.0 Å deep: 536.06", "O bonded to Ga, Zn and In, 2.1 Å deep: 536.50", "O bonded to 3 Ga, 2.8 Å deep: 535.98", "O bonded to 3 Ga, 1.5 Å deep: 537.15", "O bonded to 2 Ga, 0.4 Å deep: 535.70"], "structure": {"about": "In Å, with z along the outward normal. The atoms with lines are numbered, and the rest of the species and the slab's nearest atoms follow.", "cell_ang": [[10.829, 0.0, 0.0], [0.318, 10.751, 0.0], [0.0, 0.0, 24.0]], "atoms": ["Al1 0.00 0.00 0.00", "C2 -2.39 -1.20 1.14", "Cl3 0.36 -1.97 -0.90", "C4 1.31 0.46 1.35", "O5 -1.75 -0.10 0.49", "In6 -2.59 1.03 -1.15", "Zn7 -3.17 5.80 -2.00", "Ga8 -4.04 3.15 -1.55", "H -2.34 -2.10 0.52", "H -1.89 -1.40 2.09", "H -3.43 -0.95 1.34", "H 1.13 1.45 1.78", "H 2.31 0.47 0.92", "H 1.32 -0.26 2.17", "O -0.40 1.21 -1.25", "O -4.44 4.85 -0.87", "O -2.92 3.95 -2.83", "O -1.53 6.72 -1.93", "O -5.97 2.97 -1.74", "O -2.82 -0.51 -2.49", "O -4.17 7.55 -2.72", "Ga -6.24 4.87 -1.39", "Zn -2.13 8.41 -2.52", "Ga 0.56 1.35 -2.80", "Ga 3.00 6.92 -2.01", "O 3.50 8.64 -2.44", "Ga -4.64 7.27 -4.50", "Ga -6.65 1.44 -2.53", "Zn -0.09 6.47 -3.11", "O -5.54 -0.01 -2.15", "O 0.28 -0.21 -3.77", "In -4.27 0.03 -3.96", "O -6.51 5.82 -2.98", "O -8.42 0.95 -2.59", "O 1.77 6.43 -3.33", "In -1.69 3.62 -4.40"]}, "run_times": ["the ground state of a slab in VASP, in PBEsol and then r²SCAN and then HSE06, with its answer to a field (103 atoms): 1,792 s on 16 vCPUs (AMD EPYC).", "a core hole of a slab in VASP, in PBEsol and then r²SCAN and then HSE06, 8 runs (103 atoms): 730 to 1,380 s each on 16 vCPUs (AMD EPYC)."]}